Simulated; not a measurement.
{"formula": "ScPdZn11", "space_group": "C2/m", "property": "optical response and colour of a metal", "method": {"name": "r²SCAN", "program": "dft", "known_error": "In our tests on 21 metals, its reflectance near 633 nm missed the measured one by 4 percentage points in the median, but by 19 to 28 in copper, TiN and AuAl₂, and in an earlier test by 38 in VN."}, "notes": ["The spectrum is that of independent particles, without local fields or spin–orbit coupling. The free electrons' damping isn't calculated, but taken as 0.1 eV. The transitions between bands are smeared by 0.1 eV, and their lifetimes, which would smooth peaks and dips, are left out.", "A reflectance is a flat surface's at normal incidence, and the colour is that of its mirror reflection in daylight. They and ε are means over polarisations. The film is free-standing and has that mean ε, and the sunlight is AM1.5G. The sphere is far smaller than the wavelength, and a value for a range is a mean over photon energy. The dip is the lowest clear local minimum from 390 to 750 nm, and its place is only rough.", "The lowest plasmon is taken as the first energy at which ε₁ rises through zero with an ε₂ under 2, or under 5 if that zero is sharp. The strongest peak of energy loss can lie far higher. Over 8 eV ε₁ often grazes zero, so the plasmon can be many eV wide, and another zero could have counted. Its energy hasn't been tested against measurement."], "structure": {"cell": {"a": 5.058, "b": 12.357, "c": 6.649, "beta": 111.84}, "sites": [["Sc", "2a", 0, 0, 0], ["Pd", "2c", 0, 0, 0.5], ["Zn", "2d", 0, 0.5, 0.5], ["Zn", "4e", 0.25, 0.25, 0], ["Zn", "8j", 0.1028, 0.393, 0.2114], ["Zn", "8j", 0.1679, 0.1749, 0.3512]], "relaxed_in": "r²SCAN", "starting_structure": "a calculated one from the Alexandria database"}, "values": {"unscreened_plasma_energy_of_free_electrons_eV": 5.29, "least_unscreened_plasma_energy_over_polarisations_eV": 5.02, "polarisation_of_plasmon_and_onset": "in the direction in which the crystal conducts best", "lowest_plasmon_eV": 12.56, "interband_onset_eV": null, "reflectance_percent": {"450 nm": 59, "550 nm": 56, "633 nm": 62, "650 nm": 63}, "permittivity_at_633_nm": {"ε1": -6.9, "ε2": 19}, "dip_in_reflectance": {"wavelength_nm": 510, "reflectance_percent": 54}, "interband_ε2": {"0.5 eV": 108, "0.75 eV": 61, "1 eV": 41, "1.25 eV": 30, "1.5 eV": 24, "2 eV": 19, "3 eV": 20, "5 eV": 4.8}, "plasmonic_quality_−ε1/ε2_at_633_nm": 0.35, "colour_CIELAB": {"L*": 80, "a*": 5, "b*": -1, "C*": 5}, "sunlight_absorbed_by_an_opaque_piece_percent": 32, "daylight_through_a_10_nm_film_percent": 23, "width_of_hyperbolic_range_eV": 0.0, "absorption_of_a_small_sphere_in_water_um2_per_um3": {"400 to 700 nm": 13, "700 to 1350 nm": 4.0}, "mean_interband_ε2_from_800_to_2500_nm": 47}, "ground_state": {"method": "r²SCAN", "program": "dft", "energy_above_hull_meV_per_atom": 24, "magnetic_order": "none"}, "notes_on_the_results": {"notes": ["The free electrons' plasma energy is 5.29 eV (5.7 at 25° from a, 5.1 at 47° from c and 5.0 along b). The plasmon is given for light polarised in the direction in which the crystal conducts best. With the transitions between bands, the lowest plasmon lies at 12.56 eV, where that polarisation's ε₁ rises through zero and ε₂, with the free electrons' part, is 0.88.", "Up to 8 eV, the mean ε₂ of the transitions between bands has a local peak of 23 at 2.8 eV. For light polarised in the direction in which the crystal conducts best, the ε₂ of the transitions between bands is already over 1 at 0.3 eV, the lowest energy that is looked at, so no onset is given. A clear window, in which it stays under 1 just above the plasmon, is looked for only where the plasmon lies under 5 eV.", "At 633 nm, depending on the polarisation, the reflectance runs from 58 to 65%, a contrast of 7 points.", "The absorption of a small sphere of it in water has no strong, clear peak between 0.5 and 5 eV, but rises to 78 μm² per μm³ by 5 eV. The sphere's plasmon needs ε₁ near −3.5 and a small ε₂.", "From 2.38 eV to 2.67 eV, ε₁ is negative for one polarisation and positive for another. But to count as hyperbolic it has to be larger in size than ε₂ in both, and no such range is 0.05 eV wide. Within that stretch it comes nearest at 2.52 eV, where ε is −2.8 + 18i at 46° from a and 0.97 + 21i along b."]}, "run_times": {"this_property": ["r²SCAN single point with independent-particle optics (13 atoms, 375 k-points, 153 bands, k·p interpolation between the k-points): 73 s on 16 vCPUs (AMD EPYC)."]}}